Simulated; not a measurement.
{"formula": "Ru7IrO16", "space_group": "Immm", "property": "core-level shift in X-ray photoemission", "of": {"line": "Ru 3d", "reference": "ruthenium, in space group 194"}, "method": {"name": "r²SCAN without spin–orbit coupling, with a core electron lifted to the Fermi level on one atom in a supercell of 96 atoms, and the valence electrons relaxed (ΔSCF). Our own script subtracts the reference crystal's result", "program": "VASP 6.6.1", "known_error": "Our only tests on magnets were ten lines of Fe, Co, Ni, NiO, Co₃Sn₂S₂, CuBi₂O₄ and VN (to which r²SCAN gives moments), of which divalent Cu's lay 1.5 eV below the measured one, and the others from 0.7 below to 0.4 above, while in ionic oxides without moments most lines were about 1 eV too high."}, "notes": ["The sites of Ru are numbered as the structure lists them, and a value without a site is the mean over its atoms.", "A positive shift is a higher binding energy than the reference's. The initial-state part is from the level's depth in the ground state, and the screening part is positive where the hole is screened less well than in the reference. Satellites, vibrations and surfaces are left out.", "The level's depth is from the crystal's own cell, and the screening part from two runs of the supercell with the same settings, with the hole and without. There the hole's atom is a species of its own, and the others may have softer PAW files.", "The reference was calculated at its measured structure.", "The remaining notes are on the crystal's structure and ground state.", "Without a U, r²SCAN can turn an insulating oxide or halide with moments into a metal.", "The magnetic orders were compared without spin–orbit coupling, which is strong on Ru, and can change which is lowest.", "r²SCAN can give a metal moments that are too large, or that the real one lacks, and can choose the wrong order."], "caution": "Some of these results are doubtful; see the notes after them.", "structure": {"cell": {"a": 6.351, "b": 6.353, "c": 12.48}, "sites": [["Ru", "2a", 0, 0, 0], ["Ru", "4i", 0, 0, 0.2495], ["Ru", "4j", 0.5, 0, 0.1246], ["Ru", "4j", 0.5, 0, 0.3746], ["Ir", "2c", 0.5, 0.5, 0], ["O", "4e", 0.3042, 0, 0], ["O", "4f", 0.1944, 0.5, 0], ["O", "8l", 0, 0.1956, 0.1251], ["O", "8l", 0, 0.1943, 0.3746], ["O", "8m", 0.3055, 0, 0.2497]], "relaxed_in": "r²SCAN", "starting_structure": "an ordered model of a disordered alloy, made by putting other elements into a structure from the Materials Project or the Crystallography Open Database and relaxing it with the learned potential PET-OMat"}, "values": {"binding_energy_from_the_fermi_level_eV": 280.64, "binding_energy_shift_eV": 0.64, "initial_state_part_eV": 0.67, "screening_part_eV": -0.04, "binding_energy_from_the_fermi_level_by_site_eV": {"Ru1": 280.65, "Ru2": 280.67, "Ru3": 280.59, "Ru4": 280.65}, "binding_energy_shift_by_site_eV": {"Ru1": 0.65, "Ru2": 0.67, "Ru3": 0.59, "Ru4": 0.65}, "initial_state_part_by_site_eV": {"Ru1": 0.66, "Ru2": 0.67, "Ru3": 0.66, "Ru4": 0.69}, "screening_part_by_site_eV": {"Ru1": -0.02, "Ru2": -0.01, "Ru3": -0.07, "Ru4": -0.05}, "counted_from": "the Fermi level", "reference_counted_from": "the Fermi level"}, "ground_state": {"method": "r²SCAN", "program": "our DFT code", "energy_above_hull_meV_per_atom": 0, "magnetic_order": "ferrimagnetic"}, "notes_on_the_results": {"notes": ["The spins were started in the crystal's ferrimagnetic order. The reference, ruthenium, is calculated with no moments allowed, so any shift includes what the moments themselves do. The calculated moment on Ru, if it is real, would split the line into a multiplet. That is left out, since the level is averaged over both spins, so a spectrum's tallest peak may lie elsewhere. The hole changes its atom's valence moment from 0.7 to 0.1 μB at Ru1, from 0.7 to 0.1 μB at Ru2, from 0.7 to 0.1 μB at Ru3 and from 0.6 to 0.1 μB at Ru4. A real line then has satellites, and this is the energy of its best screened part.", "A magnetic oxide or halide that has no gap here may be a false metal, whose orbitals can rearrange throughout the supercell once the hole lowers the symmetry, and so make the hole too cheap. A cell of 48 atoms gives the same cost within 0.1 eV, which shows no sign of such a rearrangement. It doesn't tell whether the real crystal has a gap."]}, "run_times": {"this_property": ["VASP, r²SCAN ground state with its core levels, 2 runs: 35 s (2 atoms, 9,216 k-points) and 15 min (24 atoms, 360 k-points, spin-polarised) on 16 vCPUs.", "VASP, r²SCAN ΔSCF core-level binding energy from a ground state and a core-hole run, 9 runs: from 7.2 min (36 atoms, 4×4×4 k-mesh) to 58 min (96 atoms, 32 k-points, spin-polarised) on 16 vCPUs, summing to 4.7 h.", "Together these used 80 vCPU-hours.", "Its runs, timed or not, include those on its reference."]}}